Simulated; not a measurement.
{"title": "Ga dissolved in NbC", "series": ["Ga in conducting carbides, between the sites", "Ga in conducting carbides, on a metal's site", "Ga in conducting carbides, on a non-metal's site", "Guests in NbC, between the sites", "Guests in NbC, on the C site", "Guests in NbC, on the Nb site"], "method": "Plane-wave PAW DFT in our DFT code, in a neutral periodic cell of the ideal crystal, of fixed size, at 0 K, with no zero-point energy or spin–orbit coupling. The learned potential PET-OMat-S 1.0 proposed starting structures, and gives none of the values. r²SCAN relaxed them with quicker settings: a 2×2×2 k-mesh, a smearing of 0.2 eV, coarser grids, larger cores for a host's late metals, and plane waves that fade out around 390 eV. r²SCAN's energies are single points at those structures, on a 5×5×5 mesh (interpolated from a coarser one) with that cutoff at 390 eV and a search for lower electronic and magnetic states, and are extrapolated from a smearing of 0.1 eV to none. PBEsol, RPBE and optB86b-vdW gave single points on the coarse mesh, with spin only where r²SCAN has moments and with those structures stretched to each one's own lattice, and take r²SCAN's correction for the mesh.", "definitions": "A solution energy is that of putting one guest atom in the crystal, and is positive where that costs energy. The guest comes from orthorhombic (α) Ga. A removed host atom goes to a reservoir at either of two limits. Each is where the host meets that pure element (body-centred cubic Nb; diamond) or, if that comes first, where the other element's vacancies cost nothing. Each method has its own limits, which are named as in r²SCAN. These are outer bounds, which ignore antisites, the host's other compounds and any that the guest would form. A relaxation volume is by how much the defect would swell a free crystal, from the cell's pressure. The strain energy is roughly what that swelling would take off the solution energy, and hasn't been taken off. A route's highest saddle includes the making of any vacancy, and so is its activation energy in equilibrium, along its easiest direction. Routes and sites that aren't listed aren't compared, and may be lower.", "known_errors": "These solution energies haven't been checked against measurements. Interstitials' barriers in compounds haven't been checked against measurements. In compounds, activation energies were on average 51% off the measured ones, and 9 of 10 were too high. That misses our mark for the values. In tests, a final mesh 1.6 times as dense moved 9 solution energies by 0.03 eV on average (0.9% of their size, and 0.06 eV at most). Cells of twice the size moved 15 solution energies by 0.05 eV on average (1.4% of their size, and 0.19 eV at most). VASP in our DFT code's place moved 9 solution energies by 0.01 eV on average (0.3% of their size, and 0.03 eV at most).", "doubts": ["Some of these results are doubtful; see the notes after them."], "host": {"name": "NbC", "structure": "rock salt", "space_group": "Fm-3m (225)", "r²SCAN lattice constants, Å": [4.482, 4.482, 4.482], "r²SCAN bulk modulus, GPa": 311, "supercell": "128 sites, at least 12.68 Å from their images", "formation energy, eV per atom": {"r²SCAN": -0.69, "PBEsol": -0.63, "RPBE": -0.61, "optB86b-vdW": -0.65}, "r²SCAN mean Bader charges, e": {"Nb": 1.85, "C": -1.85}, "r²SCAN chemical potentials, in eV from the pure elements'": {"Nb-rich (where C vacancies cost nothing)": {"Nb": -1.32, "C": -0.06}, "C-rich": {"Nb": -1.38, "C": 0.0}}}, "sites": {"on the Nb site": {"solution energy, eV": {"against pure Nb": {"r²SCAN": 3.99, "PBEsol": 4.06, "RPBE": 3.95, "optB86b-vdW": 4.04}, "Nb-rich (where C vacancies cost nothing)": {"r²SCAN": 2.67, "optB86b-vdW": 2.87}, "C-rich": {"r²SCAN": 2.6, "optB86b-vdW": 2.74}}, "agreement": "r²SCAN, PBEsol, RPBE and optB86b-vdW put its value against pure Nb from 3.95 to 4.06 eV, a spread of 3% of r²SCAN's value.", "in r²SCAN": {"guest's nearest atoms' distances, Å": {"C": [2.21, 2.21, 2.21, 2.25, 2.25, 2.25]}, "guest's Bader charge, e": 1.46, "guest's Bader volume, Å³": 8.6, "guest's moment, μB": 0.0, "relaxation volume, Å³": -1.2, "those distances in the perfect crystal, Å": {"C": [2.24, 2.24, 2.24, 2.24, 2.24, 2.24]}, "guest's distance from the site, Å": 0.04, "largest move of a host atom, Å": 0.04, "strain energy of the fixed cell, eV": 0.0, "atoms around the guest (x y z from it, Å)": "C -2.21 0.03 0.02; C 0.03 -2.21 0.02; C 0.03 0.03 -2.21; C 0.03 0.02 2.25; C 0.03 2.25 0.02; C 2.25 0.02 0.02; Nb -2.22 -2.22 0.04; Nb 0.04 -2.22 -2.23; Nb -2.22 0.04 -2.23; Nb -2.21 2.28 0.01; Nb -2.20 0.01 2.28; Nb 0.01 2.28 -2.20; Nb 0.01 -2.21 2.28; Nb 2.28 0.01 -2.20; Nb 2.28 -2.21 0.01; Nb 2.25 0.04 2.25; Nb 0.04 2.25 2.25; Nb 2.25 2.25 0.04"}}, "on the C site": {"solution energy, eV": {"against pure C": {"r²SCAN": 3.73, "PBEsol": 3.48, "RPBE": 3.63, "optB86b-vdW": 3.58}, "Nb-rich (where C vacancies cost nothing)": {"r²SCAN": 3.66, "optB86b-vdW": 3.45}, "C-rich": {"r²SCAN": 3.73, "optB86b-vdW": 3.58}}, "agreement": "r²SCAN, PBEsol, RPBE and optB86b-vdW put its value against pure C from 3.48 to 3.73 eV, a spread of 7% of r²SCAN's value.", "in r²SCAN": {"guest's nearest atoms' distances, Å": {"Nb": [2.44, 2.44, 2.44, 2.44, 2.44, 2.44]}, "guest's Bader charge, e": -0.79, "guest's Bader volume, Å³": 15.0, "guest's moment, μB": 0.0, "relaxation volume, Å³": 11.4, "those distances in the perfect crystal, Å": {"Nb": [2.24, 2.24, 2.24, 2.24, 2.24, 2.24]}, "guest's distance from the site, Å": 0.0, "largest move of a host atom, Å": 0.2, "strain energy of the fixed cell, eV": 0.09, "atoms around the guest (x y z from it, Å)": "Nb 2.44 -0.01 -0.01; Nb -2.44 0.01 0.01; Nb -0.01 2.44 -0.01; Nb 0.01 0.01 -2.44; Nb -0.01 -0.01 2.44; Nb 0.01 -2.44 0.01; C 2.25 2.25 0.00; C 2.25 0.00 2.25; C -2.25 -2.25 0.00; C 0.00 2.25 2.25; C 0.00 -2.25 -2.25; C -2.25 0.00 -2.25; C 2.25 0.00 -2.25; C 0.00 -2.25 2.25; C 0.00 2.25 -2.25; C 2.25 -2.25 0.00; C -2.25 0.00 2.25; C -2.25 2.25 0.00"}}, "added, as an interstitial": {"solution energy, eV": {"r²SCAN": 7.56, "PBEsol": 7.2, "RPBE": 7.32, "optB86b-vdW": 7.39}, "agreement": "r²SCAN, PBEsol, RPBE and optB86b-vdW put it from 7.20 to 7.56 eV, a spread of 5% of r²SCAN's value.", "in r²SCAN": {"form": "The guest is on a site of C, 0.06 Å from its centre. An atom of C (1.9 Å from the guest) lies off the sites, 1.42 Å from an atom of C.", "guest's nearest atoms' distances, Å": {"C": [1.94], "Nb": [2.44, 2.46, 2.46, 2.47, 2.51, 2.51]}, "guest's Bader charge, e": -0.41, "guest's Bader volume, Å³": 13.7, "guest's moment, μB": 0.0, "relaxation volume, Å³": 19.5, "atoms around the guest (x y z from it, Å)": "C 0.73 -1.27 -1.27; Nb -2.43 0.06 0.06; Nb 0.02 2.46 0.05; Nb 0.03 0.05 2.46; Nb 2.47 -0.05 -0.05; Nb -0.09 -2.49 0.25; Nb -0.09 0.25 -2.49; C 0.04 -2.15 -2.15; C -2.24 -2.23 0.06; C -2.24 0.06 -2.23; C -2.23 0.04 2.28; C -2.23 2.28 0.04; C 0.03 2.27 2.27; C 2.28 2.27 0.03; C 2.28 0.03 2.27; C 0.01 2.35 -2.24; C 0.01 -2.24 2.35; C 2.36 0.12 -2.31; C 2.36 -2.31 0.12", "strain energy of the fixed cell, eV": 0.26}}}, "compared": {"Nb-rich (where C vacancies cost nothing)": {"lowest of these sites": {"r²SCAN": "Nb site", "optB86b-vdW": "Nb site"}, "each route's highest saddle over the guest on its lowest site, eV": {"as an interstitial": {"r²SCAN": 7.44, "optB86b-vdW": 7.34}, "by Nb vacancies": {"r²SCAN": 7.3, "optB86b-vdW": 7.9}, "by C vacancies": {"r²SCAN": 3.72, "optB86b-vdW": 3.44}}, "lowest of these routes": {"r²SCAN": "by C vacancies", "optB86b-vdW": "by C vacancies"}}, "C-rich": {"lowest of these sites": {"r²SCAN": "Nb site", "optB86b-vdW": "Nb site"}, "each route's highest saddle over the guest on its lowest site, eV": {"as an interstitial": {"r²SCAN": 7.51, "optB86b-vdW": 7.46}, "by Nb vacancies": {"r²SCAN": 7.24, "optB86b-vdW": 7.78}, "by C vacancies": {"r²SCAN": 3.9, "optB86b-vdW": 3.81}}, "lowest of these routes": {"r²SCAN": "by C vacancies", "optB86b-vdW": "by C vacancies"}}}, "notes_on_the_results": {"doubts": ["In PBEsol and RPBE, unlike r²SCAN, this ideal crystal would gain by forming vacancies or its elements at any chemical potentials, so they have no values at the limits. In PBEsol that may come only from a slight distortion of the perfect supercell.", "The route as an interstitial has doubts, which its own record lists.", "The route by Nb vacancies has doubts, which its own record lists.", "The route by C vacancies has doubts, which its own record lists."]}, "run_times": ["r²SCAN relaxation of the perfect supercell, in our DFT code (128 atoms): 99 s on 16 vCPUs (AMD EPYC).", "r²SCAN single points at the full cutoff, on the fine mesh with a search for lower electronic states, and on the coarse mesh, in our DFT code (128 atoms): 658 s on 16 vCPUs (AMD EPYC).", "single points in PBEsol, RPBE, optB86b-vdW, in our DFT code (128 atoms): 96 s on 8 vCPUs (AMD EPYC).", "relaxations of a reference crystal or molecule in each functional, in our DFT code, 8 runs (1 to 8 atoms): 4 to 217 s each on 8 vCPUs (AMD EPYC, Intel Xeon).", "a search for single sites' forms with the learned potential PET-OMat-S 1.0, which only proposes structures, 2 runs (128 atoms): 58 to 147 s each on 4 vCPUs (AMD EPYC, Intel Xeon).", "r²SCAN relaxations of one site, in our DFT code, 2 runs (128 atoms): 141 to 161 s each on 8 vCPUs (AMD EPYC 9755).", "r²SCAN single points at the full cutoff, on the fine mesh with a search for lower electronic states, and on the coarse mesh, in our DFT code, 6 runs (128 to 129 atoms): 26 to 41 s each on one H100.", "single points in PBEsol, RPBE, optB86b-vdW, in our DFT code, 3 runs (128 to 129 atoms): 12 to 29 s each on one H100.", "a search for forms and paths with the learned potential PET-OMat-S 1.0, which only proposes structures (129 atoms): 732 s on 8 vCPUs (AMD EPYC).", "a stretch of the search for the lowest path, which is many r²SCAN relaxations and elastic bands, in our DFT code (129 atoms): 66 s on one H100."]}